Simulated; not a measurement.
{"formula": "As2Te3", "space_group": "C2/m", "property": "the elastic constants, and the bulk, shear and Young's moduli", "method": {"name": "small strains, starting from the crystal as relaxed in revTPSS", "program": "VASP 6.6.1", "run_in": "revTPSS", "as_run": ["VASP strained the relaxed crystal, in revTPSS."], "by_quantity": ["bulk modulus: revTPSS, Hill's mean"], "in_general": "The cell is strained slightly along each independent direction, its atoms are relaxed, and the elastic constants are read from the stresses, in the ground state's own method and magnetic order. The moduli are Hill's means for a dense polycrystal at 0 K. They say how a perfect crystal gives at first, and nothing of when it yields or breaks. Our DFT code, VASP or ABINIT gives the forces and stresses, and our own scripts fit the constants to them. Outside our DFT code they also relax the atoms, and they correct VASP's stress for its cutoff.", "caveats": ["The moduli of chains, molecules or separate atoms can depend strongly on how dispersion forces are treated. In our tests on seven such crystals, rVV10 multiplied r²SCAN's bulk modulus by 1.0 to 2.1, most in a noble gas and least in those with hydrogen bonds."]}, "notes": ["VASP strained the relaxed crystal, in revTPSS.", "The moduli of chains, molecules or separate atoms can depend strongly on how dispersion forces are treated. In our tests on seven such crystals, rVV10 multiplied r²SCAN's bulk modulus by 1.0 to 2.1, most in a noble gas and least in those with hydrogen bonds."], "caution": "Some of these results are doubtful; see the notes after them.", "structure": {"cell": {"a": 14.545, "b": 4.008, "c": 9.832, "beta": 94.18}, "sites": [["As", "4i", 0.1149, 0, 0.4427], ["As", "4i", 0.2961, 0, 0.8583], ["Te", "4i", 0.1267, 0, 0.9666], ["Te", "4i", 0.2777, 0, 0.3376], ["Te", "4i", 0.4674, 0, 0.7122]], "relaxed_in": "revTPSS", "starting_structure": "a measured one from the Crystallography Open Database"}, "values": {"bulk_modulus_in_GPa": 24, "shear_modulus_in_GPa": 19, "Young's_modulus_in_GPa": 45}, "notes_on_the_results": {"notes": ["Elastic constants in GPa (atoms relaxed under strains of about 1%, x along a and y in the plane of a and b): C₁₁ = 38.2, C₁₂ = 5.7, C₁₃ = 6.8, C₂₂ = 85.1, C₂₃ = 24.4, C₃₃ = 39.4, C₄₄ = 37.3, C₅₅ = 16.6, C₆₆ = 13.2, C₁₅ = −6.5, C₂₅ = 9.2, C₃₅ = −1.7, C₄₆ = 7.2.", "A polycrystal, by Hill's mean: bulk modulus 23.8 GPa, shear modulus 18.9 GPa, Young's modulus 44.9 GPa, Poisson's ratio 0.19. The crystal is so anisotropic that the mean is only a rough guide, since Reuss's and Voigt's bounds put the shear modulus between 16.1 and 21.8 GPa."]}, "run_times": {"this_calculation": ["The learned potential PET-OMat, finite-difference Hessian to precondition DFT's relaxation, 9 runs (10 atoms): 7 to 15 s each on 4 vCPUs (AMD EPYC), summing to 96 s.", "VASP, revTPSS relaxation in a fixed cell for the elastic constants, 9 runs (10 atoms, 1,176 k-points): from 17 min (4 steps) to 4.1 h (6 steps) on 32 vCPUs, summing to 9.6 h.", "VASP, revTPSS single point for the elastic constants (10 atoms, 1,176 k-points): 18 min on 16 vCPUs (AMD EPYC).", "Together these used 311 vCPU-hours."]}}